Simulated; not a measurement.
{"formula": "Mg2HgZnSe4", "space_group": "I-42m", "property": "band gap", "method": {"name": "HSE06, without phonons or spin–orbit coupling, but for the values that name the coupling", "program": "dft", "known_error": "In our tests on 150 semiconductors to which it gave 1 to 4 eV, HSE06 missed the measured gap by 0.3 eV on average, and was up to about 1 eV too narrow in ionic ones."}, "notes": ["The change that spin–orbit coupling makes to the gap is from HSE06 made self-consistent with it.", "In our tests on 16 gaps under 4 eV, HSE06 with the coupling was 0.2 eV narrower than measured on average, and it can be 1 eV narrower in an ionic crystal."], "structure": {"cell": {"a": 5.935, "c": 11.688}, "sites": [["Mg", "4d", 0, 0.5, 0.25], ["Hg", "2a", 0, 0, 0], ["Zn", "2b", 0, 0, 0.5], ["Se", "8i", 0.2338, 0.2338, 0.3746]], "relaxed_in": "r²SCAN+rVV10", "starting_structure": "a calculated one from the Alexandria database"}, "values": {"band_gap_eV": 2.13, "gap_type": "direct", "valence_top_at": "Γ", "conduction_bottom_at": "Γ", "least_direct_gap_eV": 2.13, "band_gap_with_spin_orbit_eV": 2.0, "least_direct_gap_with_spin_orbit_eV": 2.0}, "ground_state": {"method": "r²SCAN+rVV10", "program": "dft", "energy_above_hull_meV_per_atom": 29, "band_gap_eV": 1.62, "band_gap_with_spin_orbit_eV": 1.51, "magnetic_order": "none"}, "run_times": {"this_property": ["HSE06 single point, 2 runs (8 atoms): 13 s (16 k-points) and 80 s (75 k-points) on 16 vCPUs.", "HSE06+SOC single point (8 atoms, 16 k-points): 51 s on 16 vCPUs (AMD EPYC).", "Together these used 38 vCPU-minutes."]}}